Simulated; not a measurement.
{"formula": "Ba3TiNb2O9", "space_group": "P-3m1", "property": "magnetic ground state among collinear orders", "method": {"name": "r²SCAN+U (U = 1.4 eV on Ti)", "program": "dft", "known_error": "On oxides and halides with a U in our tests, it told rightly whether a magnet has a net moment or is an antiferromagnet in 158 of 184, missed measured ordered moments by 0.3 μB on average, and gave an order to 10 of 11 that really have none. Its competing phases and elements may have used one too. Put on one zero, their energies agreed within 0.13 meV per atom in nine of ten, but about one magnetic run in fifty ended in another state."}, "notes": ["The moments are spins alone, and a site's is that within a sphere whose radius is about 0.4 of its atom's shortest bond."], "caution": "Some of these results are doubtful; see the notes after them.", "values": {"magnetic_order": "antiferromagnetic", "kind_of_order_is_decided_in_this_method": false, "net_moment_μB_per_formula_unit": 0.0, "site_moments_μB": {"Ti": [0.27, -0.27], "Nb": [0.05, -0.05]}, "list_of_orders": [{"order": "spins opposed in none of the Ti–Ti pairs at 5.75 Å and all at 7.05 Å", "energy_meV_per_magnetic_atom": -8.9}, {"order": "the ground state's order (spins opposed in 2/3 of the Ti–Ti pairs at 5.75 Å and none at 7.05 Å)", "energy_meV_per_magnetic_atom": -6.1}, {"order": "no moments", "energy_meV_per_magnetic_atom": 0}]}, "structure": {"cell": {"a": 5.754, "c": 7.051}, "sites": [["Ba", "1a", 0, 0, 0], ["Ba", "2d", "1/3", "2/3", 0.3358], ["Ti", "1b", 0, 0, 0.5], ["Nb", "2d", "1/3", "2/3", 0.8284], ["O", "3e", 0.5, 0, 0], ["O", "6i", 0.1664, 0.8336, 0.6663]], "relaxed_in": "r²SCAN+U (U = 1.4 eV on Ti)", "starting_structure": "a calculated one from the Alexandria database"}, "ground_state": {"method": "r²SCAN+U", "program": "dft", "energy_above_hull_meV_per_atom": 0}, "notes_on_the_results": {"notes": ["By their coarse meshes of k-points, the list's energies can be several meV off.", "The magnetic order is undecided, since the lowest states are too close to rank with confidence. The values are for one of them. Spins are opposed in 2/3 of the Ti–Ti pairs at 5.75 Å and in none at 7.05 Å. The spins form alternating (100) layers, 5.0 Å apart.", "This is the lowest state found from eight collinear starts. The list's distances and energies, per Ti, are from rougher runs with fewer k-points, on the structure relaxed from parallel spins. With the two compared states relaxed and with the full k-points, this state lies 1.9 meV per Ti below the state without moments. The order that is lowest in the list has no final run to set against this one, so the pattern of the opposed spins is in doubt.", "The electrons with a U may settle in several states, and this is the lowest that a search found in this cell.", "The ground state's Fermi level lies about 0.8 eV above a gap of about 2.7 eV, with 4 electrons between them for every 30 atoms.", "The crystal comes out as a metal with its U, which suits insulators: a U favours moments, and an order of charges or orbitals that would open a gap can be missed."]}}